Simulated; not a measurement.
{"formula": "LaZn9In2", "space_group": "R-3m", "property": "relaxed structure and formation energy", "method": {"name": "r²SCAN", "program": "dft", "known_error": "On alloys and other crystals with few anions or none in our tests, it missed measured formation enthalpies by 0.05 eV per atom and volumes by 1.5% on average. Its competing phases and elements may have used any of our builds. Put on one zero, their energies agreed within 0.13 meV per atom in nine of ten, but about one magnetic run in fifty ended in another state."}, "notes": ["A learned potential took the relaxation's first steps, and DFT finished it. No distortion of lower symmetry was looked for, except any that an order of spins or orbitals brings, so the crystal may be unstable against one.", "The hull is built from a list of measured and predicted phases of these elements, in the same method. Most of those were relaxed by a learned potential and then loosely by DFT, which in a few left the potential's cell as it was.", "The states at the Fermi level are averaged over about 0.1 eV.", "A label such as Zn1 counts that element's sites, in the structure's order.", "The formation energy is relative to double hcp La, hcp Zn and tetragonal In.", "Our list of phases has no other structure of this formula, so none was compared."], "structure": {"cell": {"a": 5.431, "c": 24.939}, "sites": [["La", "3a", 0, 0, 0], ["Zn", "3b", 0, 0, 0.5], ["Zn", "6c", 0, 0, 0.3318], ["Zn", "18h", 0.1655, 0.8345, 0.2484], ["In", "6c", 0, 0, 0.1393]], "relaxed_in": "r²SCAN", "before_relaxation": {"source": "a calculated one from the Alexandria database", "space_group": "R-3m", "cell": {"a": 5.505, "c": 25.379}, "sites": [["La", "3a", 0, 0, 0], ["Zn", "3b", 0, 0, 0.5], ["Zn", "6c", 0, 0, 0.3319], ["Zn", "18h", 0.1657, 0.8343, 0.2491], ["In", "6c", 0, 0, 0.1389]]}}, "values": {"formation_energy_eV_per_atom": -0.144, "energy_above_hull_meV_per_atom": 120, "cohesive_energy_eV_per_atom": 1.97, "band_gap_eV": 0.0, "states_at_fermi_level_per_eV_per_atom": 0.31, "unenhanced_sommerfeld_coefficient_mJ_per_K2_per_mol_of_atoms": 0.73, "density_g_per_cm3": 7.48, "volume_Å3_per_atom": 17.7, "magnetic_order": "none", "dimensions_of_bonding": 3, "is_polar": false, "nearest_neighbours_Å": {"Zn–Zn": 2.58, "Zn–In": 3.03, "La–Zn": 3.14}, "neighbours": {"La": "18 Zn (6 at 3.14 and 12 at 3.44 Å) and 2 In at 3.47 Å", "Zn1": "6 Zn at 2.58 Å and 6 In at 3.21 Å [icosahedron]", "Zn2": "9 Zn (3 at 2.60, 3 at 2.67 and 3 at 3.14 Å) and 3 La at 3.14 Å", "Zn3": "7 Zn at 2.58 to 2.74 Å, 3 In (2 at 3.03 and 1 at 3.14 Å) and 2 La at 3.44 Å [icosahedron]", "In": "12 Zn (6 at 3.03, 3 at 3.14 and 3 at 3.21 Å), 3 In at 3.42 Å and 1 La at 3.47 Å"}, "lowest_mixture_of_other_formulas": [{"formula": "LaZn13", "space_group": "Fm-3c", "share_of_atoms": 0.808, "formation_energy_eV_per_atom": -0.249, "structure_is_from": "the Materials Project"}, {"formula": "LaIn6", "space_group": "P4/nbm", "share_of_atoms": 0.179, "formation_energy_eV_per_atom": -0.353, "structure_is_by_analogy": true}, {"formula": "In", "share_of_atoms": 0.013}], "energy_above_that_mixture_meV_per_atom": 120}, "notes_on_the_results": {"notes": ["No lower state came from starting with parallel spins."]}, "run_times": {"relaxation_and_ground_state": ["The learned potential PET-MAD, first guess at the structure, which DFT may not use (12 atoms): 10 s on 4 vCPUs (Intel Xeon).", "r²SCAN single point, 5 runs (12 atoms): from 16 s (196 k-points, light settings) to 51 s (500 k-points) on 4 vCPUs (Intel Xeon), summing to 2.5 min.", "r²SCAN relaxation, 2 runs (12 atoms): 7 s (196 k-points, 6 steps) and 29 s (500 k-points, 5 steps) on 16 vCPUs.", "r²SCAN single point with band energies (12 atoms, 196 k-points, bands at 150 k-points): 8 s on 16 vCPUs (AMD EPYC).", "Together these used 23 vCPU-minutes."]}}